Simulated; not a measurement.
{"series": "Ions by the loss of Br from ZrCpBrₙ, in the gas", "what_changes": "the number of Br ligands, n", "about": "These values are gathered from the members' own records, and the series may have further members that aren't given here. A pair of members is compared in the methods that have both. The methods disagree on it if two put it in opposite orders, each by more than any stated margin, and it's otherwise too close to tell if one is within that margin. Signs are counted likewise. A percentage is null where the mean size is within the margin. Agreement between methods doesn't show that they're right.", "quantities": [{"quantity": "the threshold at 0 K of dissociative attachment, with the electron on what is lost, in eV", "methods_and_checks": ["A threshold is the least energy that an electron has to bring for the parts at rest, with no barrier or resonance calculated, and a negative one means that the step gives out energy. Single points in PySCF, in a triple-zeta basis with diffuse functions (quadruple zeta for CCSD(T)), on ωB97X-D3(BJ) structures, with a shared spin–orbit shift and, unless the value is vertical, zero-point energy. A member may never have been made. Each ion has the lowest form that any start reached. Other isomers weren't searched for, and may lie lower. Thresholds of attachment aren't checked against measurements."], "members": [{"member": "e⁻ + ZrCpBr → ZrCp + Br⁻", "note": "The doublet of ZrCp lies too close to its quartet to be sure of its spin.", "ωB97M-V": 1.7, "PBE0-D3(BJ)": 1.6, "r²SCAN-D4": 1.61, "B2GP-PLYP-D3(BJ)": 1.91, "CCSD(T)": 1.77}, {"member": "e⁻ + ZrCpBr2 → ZrCpBr + Br⁻", "ωB97M-V": 1.19, "PBE0-D3(BJ)": 1.16, "r²SCAN-D4": 1.14, "B2GP-PLYP-D3(BJ)": 1.31, "CCSD(T)": 1.22}, {"member": "e⁻ + ZrCpBr3 → ZrCpBr2 + Br⁻", "ωB97M-V": 0.69, "PBE0-D3(BJ)": 0.76, "r²SCAN-D4": 0.75, "B2GP-PLYP-D3(BJ)": 0.94}], "agreement": {"margin": 0.05, "all methods": {"on_each_member's_sign": {"agree": 3, "disagree": 0}, "on_each_pair's_order": {"agree": 3, "disagree": 0}}, "PBE0-D3(BJ) against ωB97M-V": {"on_each_member's_sign": {"agree": 3, "disagree": 0}, "on_each_pair's_order": {"agree": 3, "disagree": 0}, "mean_difference": -0.02, "mean_absolute_difference_as_percent_of_the_mean_size": 5.6, "mean_absolute_difference_in_changes_between_members_as_percent_of_their_mean_size": 16.8}, "r²SCAN-D4 against ωB97M-V": {"on_each_member's_sign": {"agree": 3, "disagree": 0}, "on_each_pair's_order": {"agree": 3, "disagree": 0}, "mean_difference": -0.0267, "mean_absolute_difference_as_percent_of_the_mean_size": 5.6, "mean_absolute_difference_in_changes_between_members_as_percent_of_their_mean_size": 14.9}, "B2GP-PLYP-D3(BJ) against ωB97M-V": {"on_each_member's_sign": {"agree": 3, "disagree": 0}, "on_each_pair's_order": {"agree": 3, "disagree": 0}, "mean_difference": 0.193, "mean_absolute_difference_as_percent_of_the_mean_size": 16.2, "mean_absolute_difference_in_changes_between_members_as_percent_of_their_mean_size": 12.9}, "CCSD(T) against ωB97M-V": {"on_each_member's_sign": {"agree": 2, "disagree": 0}, "on_each_pair's_order": {"agree": 1, "disagree": 0}, "mean_difference": 0.05, "mean_absolute_difference_as_percent_of_the_mean_size": 3.5, "mean_absolute_difference_in_changes_between_members_as_percent_of_their_mean_size": 7.8}}}, {"quantity": "the threshold at 0 K of dissociative ionisation, in eV", "methods_and_checks": ["A threshold is the least energy that an electron has to bring for the parts at rest, with no barrier or resonance calculated, and a negative one means that the step gives out energy. Single points in PySCF, in a triple-zeta basis with diffuse functions (quadruple zeta for CCSD(T)), on ωB97X-D3(BJ) structures, with a shared spin–orbit shift and, unless the value is vertical, zero-point energy. A member may never have been made. Each ion has the lowest form that any start reached. Other isomers weren't searched for, and may lie lower. The check that follows covers only the members that are marked as within it. On 16 measured thresholds of dissociative ionisation (of halomethanes, three hydrides and three carbonyls), ωB97M-V is off by a mean of 0.25 eV (2.1%), which passes the limit of 3% that was set beforehand, as do its trends."], "members": [{"member": "e⁻ + ZrCpBr → ZrCp⁺ + Br + 2 e⁻", "ωB97M-V": 10.27, "PBE0-D3(BJ)": 10.34, "r²SCAN-D4": 10.43, "B2GP-PLYP-D3(BJ)": 10.47, "CCSD(T)": 10.47}, {"member": "e⁻ + ZrCpBr2 → ZrCpBr⁺ + Br + 2 e⁻", "ωB97M-V": 10.66, "PBE0-D3(BJ)": 10.75, "r²SCAN-D4": 10.9, "B2GP-PLYP-D3(BJ)": 10.88, "CCSD(T)": 10.89}, {"member": "e⁻ + ZrCpBr3 → ZrCpBr2⁺ + Br + 2 e⁻", "ωB97M-V": 10.81, "PBE0-D3(BJ)": 10.84, "r²SCAN-D4": 10.92, "B2GP-PLYP-D3(BJ)": 10.96}], "agreement": {"margin": 0.05, "all methods": {"on_each_member's_sign": {"agree": 3, "disagree": 0}, "on_each_pair's_order": {"agree": 2, "disagree": 0, "too_close_to_tell": 1}}, "PBE0-D3(BJ) against ωB97M-V": {"on_each_member's_sign": {"agree": 3, "disagree": 0}, "on_each_pair's_order": {"agree": 3, "disagree": 0}, "mean_difference": 0.0633, "mean_absolute_difference_as_percent_of_the_mean_size": 0.6, "mean_absolute_difference_in_changes_between_members_as_percent_of_their_mean_size": 11.1}, "r²SCAN-D4 against ωB97M-V": {"on_each_member's_sign": {"agree": 3, "disagree": 0}, "on_each_pair's_order": {"agree": 2, "disagree": 0, "too_close_to_tell": 1}, "mean_difference": 0.17, "mean_absolute_difference_as_percent_of_the_mean_size": 1.6, "mean_absolute_difference_in_changes_between_members_as_percent_of_their_mean_size": 24.1}, "B2GP-PLYP-D3(BJ) against ωB97M-V": {"on_each_member's_sign": {"agree": 3, "disagree": 0}, "on_each_pair's_order": {"agree": 3, "disagree": 0}, "mean_difference": 0.19, "mean_absolute_difference_as_percent_of_the_mean_size": 1.8, "mean_absolute_difference_in_changes_between_members_as_percent_of_their_mean_size": 13.0}, "CCSD(T) against ωB97M-V": {"on_each_member's_sign": {"agree": 2, "disagree": 0}, "on_each_pair's_order": {"agree": 1, "disagree": 0}, "mean_difference": 0.215, "mean_absolute_difference_as_percent_of_the_mean_size": 2.1, "mean_absolute_difference_in_changes_between_members_as_percent_of_their_mean_size": 7.7}}}, {"quantity": "the threshold at 0 K of dissociative attachment, with the electron on what remains, in eV", "methods_and_checks": ["A threshold is the least energy that an electron has to bring for the parts at rest, with no barrier or resonance calculated, and a negative one means that the step gives out energy. Single points in PySCF, in a triple-zeta basis with diffuse functions (quadruple zeta for CCSD(T)), on ωB97X-D3(BJ) structures, with a shared spin–orbit shift and, unless the value is vertical, zero-point energy. A member may never have been made. Each ion has the lowest form that any start reached. Other isomers weren't searched for, and may lie lower. Thresholds of attachment aren't checked against measurements."], "members": [{"member": "e⁻ + ZrCpBr → ZrCp⁻ + Br", "note": "In ωB97M-V, ZrCp⁻ is a mixture of spins (⟨S²⟩ is 2.20, against 2.00 for a pure triplet), and no energy is corrected for that.", "ωB97M-V": 4.28, "PBE0-D3(BJ)": 4.25, "r²SCAN-D4": 4.29, "B2GP-PLYP-D3(BJ)": 4.47, "CCSD(T)": 4.15}, {"member": "e⁻ + ZrCpBr2 → ZrCpBr⁻ + Br", "note": "The doublet of ZrCpBr⁻ lies too close to its quartet to be sure of its spin.", "ωB97M-V": 3.67, "PBE0-D3(BJ)": 3.51, "r²SCAN-D4": 3.51, "B2GP-PLYP-D3(BJ)": 3.77, "CCSD(T)": 3.62}, {"member": "e⁻ + ZrCpBr3 → ZrCpBr2⁻ + Br", "note": "The singlet of ZrCpBr2⁻ lies too close to its triplet to be sure of its spin.", "ωB97M-V": 2.8, "PBE0-D3(BJ)": 2.88, "r²SCAN-D4": 2.93, "B2GP-PLYP-D3(BJ)": 3.16}], "agreement": {"margin": 0.05, "all methods": {"on_each_member's_sign": {"agree": 3, "disagree": 0}, "on_each_pair's_order": {"agree": 3, "disagree": 0}}, "PBE0-D3(BJ) against ωB97M-V": {"on_each_member's_sign": {"agree": 3, "disagree": 0}, "on_each_pair's_order": {"agree": 3, "disagree": 0}, "mean_difference": -0.0367, "mean_absolute_difference_as_percent_of_the_mean_size": 2.5, "mean_absolute_difference_in_changes_between_members_as_percent_of_their_mean_size": 16.2}, "r²SCAN-D4 against ωB97M-V": {"on_each_member's_sign": {"agree": 3, "disagree": 0}, "on_each_pair's_order": {"agree": 3, "disagree": 0}, "mean_difference": -0.00667, "mean_absolute_difference_as_percent_of_the_mean_size": 2.8, "mean_absolute_difference_in_changes_between_members_as_percent_of_their_mean_size": 19.6}, "B2GP-PLYP-D3(BJ) against ωB97M-V": {"on_each_member's_sign": {"agree": 3, "disagree": 0}, "on_each_pair's_order": {"agree": 3, "disagree": 0}, "mean_difference": 0.217, "mean_absolute_difference_as_percent_of_the_mean_size": 6.0, "mean_absolute_difference_in_changes_between_members_as_percent_of_their_mean_size": 17.6}, "CCSD(T) against ωB97M-V": {"on_each_member's_sign": {"agree": 2, "disagree": 0}, "on_each_pair's_order": {"agree": 1, "disagree": 0}, "mean_difference": -0.09, "mean_absolute_difference_as_percent_of_the_mean_size": 2.3, "mean_absolute_difference_in_changes_between_members_as_percent_of_their_mean_size": 13.1}}}]}